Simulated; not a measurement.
{"subject": "A step of wet etching: the Si–Si bond of Si(OH)₃–SiH(SiH₃)₂, attacked in water by HF, with 3 further water molecules", "context": "The cluster is a free molecule that stands for one site of silicon, with no lattice to hold it. The etchant is met in dilute HF. Clusters and etchants are crossed systematically, so this needn't be a workable etch, and one step's rate isn't a film's etch rate.", "cluster_smiles": "O[Si:1](O)(O)[SiH:2]([SiH3])[SiH3]", "etchant_smiles": "[FH:3]", "numbered_atoms": "1 is the centre, 2 leaves it, and 3 or an atom like it attacks. Protons on N, O, S and halogens are free to move, so the names are of the starting forms.", "total_charge": 0, "method": {"search": "A learned potential (OrbMol-v2), with a correction for the solvent that we fitted to DFT, searched at random for the complexes, intermediates and saddles, with protons passing directly or by way of the other molecules. It kept only paths on which the named etchant breaks the named bond, though a water may bind the centre too, and which leave the cluster's other bonds whole. So an attack by another of the molecules, on another bond or on a capping group may be faster. Most of that search ran on a quicker network that we taught to copy the potential, which then refined the lowest. All structures are closed shells, so no path by way of radicals, or of the solid's own electrons and holes, was searched.", "structures_and_vibrations": "B3LYP-D4 in PySCF, in a C-PCM continuum of water with SMD's radii (but at least 2 Å for metals), then converged the lowest candidates, followed each saddle downhill to both its ends by relaxations in short steps, and gave the vibrations, by differences of its forces. Its basis is def2-SVP on H to F, and def2-TZVP on heavier atoms without the main groups' f functions, with diffuse functions on N, chalcogens and halogens. Every structure, vibration and energy here is from DFT or beyond. ", "energies": "Final energies are single points by PySCF, in the def2-TZVPD basis with density fitting, in SMD's continuum of water at 25 °C, with SMD18's radii for Br and I and at least 2 Å for each metal. Elements past Kr have def2's scalar-relativistic core potentials, and there is no other relativity, no spin–orbit coupling and no counterpoise correction. The second continuum is C-PCM, with 1.2 times the van der Waals radii (1.32 Å for H, and at least 2.4 Å for metals) and no surface tensions. The values in a vacuum are on the same structures. There most ions with two or more negative charges don't bind their last electrons, which only the basis holds in. CCSD(T) is a composite estimate of its basis limit in a vacuum, with ωB97M-V's solvation energy added: Hartree–Fock in quadruple zeta, MP2's correlation extrapolated from triple and quadruple zeta (both by PySCF), and Psi4's DLPNO-CCSD(T) less its local MP2 in triple zeta, with its normal cut-offs, but for a tight one on pairs and looser ones on triples. The bases are jun-cc-pV(n+d)Z for H, B to F and Al to Cl, cc-pwCVnZ for the d block, and aug-cc-pwCVnZ less its highest diffuse shell for the heavier p block, with core potentials from Cu on. The d block's outer cores and the heavier p block's d shells are correlated, and other cores are frozen. On 14 small reactions of ours, the local approximation was 0.014 eV (0.6% of their mean size) from canonical CCSD(T) on average, and at most 0.04 eV (3%), and bound every complex a little too weakly. ωB97M-V was repeated in def2-QZVPPD, as a check of the basis. Psi4 repeated ωB97M-V as a second code, with PCMSolver's IEF-PCM on the same spheres, in the median of five tilings. It began from PySCF's orbitals in a small basis, and took from PySCF SMD's surface tensions and any core potentials' integrals.", "charges_and_bond_orders": "Charges, Wiberg's bond orders (both in intrinsic atomic orbitals) and frontier levels are ωB97M-V's in SMD. Atoms are numbered by their lines in that point's own structure, and angles are in degrees.", "free_energies": "A free energy adds to each method's energy the zero-point and thermal terms of a rigid rotor and harmonic oscillator, with Grimme's free-rotor entropy for soft modes, at 1 mol/L. Each state is the lowest arrangement that was found for it, with no symmetry number or entropy of conformers, so values are for one bond. Changes of conformer and of hydrogen bonds, the moves of protons away from an intermediate's centre or within the reactants' and products' complexes, and a metal's uptake of water are all taken to be fast.", "barriers_and_rates": "The barrier is the largest rise in free energy along the path, from the separate reactants, their complex, or any intermediate that is reached before that rise's top. B3LYP-D4, with estimated thermal terms, judges which minima off the path are so reached. But where such a minimum seemed deep enough to raise the barrier, and its way in lay within about 30 kJ/mol of that top, ωB97M-V at 25 °C settles it for all methods. Every method's barrier is along the path that is lowest by ωB97M-V, which needn't be its own lowest. Rates are Eyring's, with no tunnelling or recrossing. The continuum is that of pure water at 25 °C at every temperature, which is a rough stand-in for a hot or concentrated bath, and its own entropy is counted in the energy. Bringing molecules together costs a gas's entropy here, so a barrier from the separate reactants probably grows too fast with temperature, by roughly 15 kJ/mol in 100 K, and these rates give no reliable activation energy."}, "known_errors": "These calculations missed their check against measurements, in every method. On 31 measured rates of molecules in water, ωB97M-V's barriers are 13 kJ/mol (17%) off on average, which is over a hundredfold in rate. It orders 49 of 53 clearly different pairs of molecules' rates rightly, but its differences are about as far off as the measured ones are large. Against 19 etch rates of Si, Ge and their compounds, each taken as one site's barrier, it's 27 kJ/mol (30%) off, and orders only 16 of 21 clear pairs rightly, so it doesn't predict selectivities. Its 22 activation energies are 30 kJ/mol (51%) too low on average. No molecule tested an oxidation, fluoride's attack on Si, or any bond of Si or Ge but Si–O, and nothing tested HfO₂, ZrO₂, a low-k film or any III–V compound but AlN. For Si–Si and Si–H bonds, ωB97M-V's barriers are 4 kJ/mol (5%) off on average against five etch rates of silicon, in baths with no oxidant. In our own tests, three new searches in place of the one, with an earlier and less thorough way of following them up, moved 102 barriers by 4 kJ/mol (6%) on average, 13 of them by over 10, and by at most 26. Converging and vibrating the structures again in a triple-zeta basis on every atom moved 21 smaller cases' barriers by 1.2 kJ/mol (1.4%) on average, and by at most 4. The forces leave out the grid's response. Adding it, on a finer grid, moved 34 structures' free energies by 0.3 kJ/mol on average (0.4% of a typical barrier), and by at most 3.", "separate_reactants": {"about": "The zero of every level is the cluster alone at 1 mol/L, and the etchant together with its waters at 1 mol/L, each in the continuum.", "cluster": {"centre": "Si2", "centre's_charge": 1.58, "centre's_neighbours": [{"atoms": "Si2–Si5", "group": "SiH(Si)(Si), which leaves", "length_ang": 2.336, "bond_order": 0.88, "charge": -0.1}, {"atoms": "Si2–O1", "group": "OH", "length_ang": 1.648, "bond_order": 0.77, "charge": -0.91, "hydrogen_bonds_accepted": 0, "angle_from_the_leaving_atom": 106}, {"atoms": "Si2–O3", "group": "OH", "length_ang": 1.649, "bond_order": 0.74, "charge": -0.91, "hydrogen_bonds_accepted": 0, "angle_from_the_leaving_atom": 112}, {"atoms": "Si2–O4", "group": "OH", "length_ang": 1.648, "bond_order": 0.74, "charge": -0.91, "hydrogen_bonds_accepted": 0, "angle_from_the_leaving_atom": 114}], "highest_filled_eV": -9.696, "lowest_empty_eV": 0.729, "imaginary_modes_counted_as_real_per_cm": ["27i"]}, "etchant_with_its_waters": {"molecules": "HF + 3 H₂O", "highest_filled_eV": -11.694}}, "mechanism": "associative: the centre takes a new group, and the bond breaks afterwards", "lowest_path_found": [{"point": "the reactants' complex", "molecules": "Si₄H₁₀O₃ + HF + 3 H₂O", "free_energy_at_25_C_kJ_per_mol": {"ωB97M-V": 19.6, "PBE0-D3(BJ)": 14.5, "r²SCAN-D4": 14.5, "LC-ωPBE-D3(BJ)": 20.7, "ωB97M-V in C-PCM": 24.5}, "energy_without_thermal_terms_by_ωB97M-V_kJ_per_mol": -42.9, "centre": "Si2", "centre's_charge": 1.6, "centre's_neighbours": [{"atoms": "Si2–Si5", "group": "SiH(Si)(Si), which leaves", "length_ang": 2.345, "bond_order": 0.86, "charge": -0.12}, {"atoms": "Si2–O1", "group": "OH", "length_ang": 1.639, "bond_order": 0.77, "charge": -0.93, "hydrogen_bonds_accepted": 0, "angle_from_the_leaving_atom": 113}, {"atoms": "Si2–O3", "group": "OH", "length_ang": 1.64, "bond_order": 0.77, "charge": -0.92, "hydrogen_bonds_accepted": 0, "angle_from_the_leaving_atom": 112}, {"atoms": "Si2–O4", "group": "OH", "length_ang": 1.655, "bond_order": 0.71, "charge": -0.91, "hydrogen_bonds_accepted": 1, "angle_from_the_leaving_atom": 108}]}, {"point": "saddle 1", "what": "Between the two ends of its descents, Si2–F8 forms.", "unstable_mode_per_cm": "150i", "that_mode_mostly_changes": ["Si2–F8"], "free_energy_at_25_C_kJ_per_mol": {"ωB97M-V": 49.7, "PBE0-D3(BJ)": 52.8, "r²SCAN-D4": 46.9, "LC-ωPBE-D3(BJ)": 53.2, "ωB97M-V in C-PCM": 61.6}, "energy_without_thermal_terms_by_ωB97M-V_kJ_per_mol": -16.0, "centre": "Si2", "centre's_charge": 1.58, "centre's_neighbours": [{"atoms": "Si2–Si5", "group": "SiH(Si)(Si), which leaves", "length_ang": 2.333, "bond_order": 0.87, "charge": -0.08}, {"atoms": "Si2–O1", "group": "OH", "length_ang": 1.678, "bond_order": 0.69, "charge": -0.87, "hydrogen_bonds_accepted": 1, "angle_from_the_leaving_atom": 117}, {"atoms": "Si2–O3", "group": "OH", "length_ang": 1.664, "bond_order": 0.73, "charge": -0.92, "hydrogen_bonds_accepted": 0, "angle_from_the_leaving_atom": 118}, {"atoms": "Si2–O4", "group": "OH", "length_ang": 1.696, "bond_order": 0.66, "charge": -0.94, "hydrogen_bonds_accepted": 0, "angle_from_the_leaving_atom": 103}, {"atoms": "Si2–F8", "group": "F", "length_ang": 2.194, "bond_order": 0.2, "charge": -0.64, "hydrogen_bonds_accepted": 1, "angle_from_the_leaving_atom": 79}]}, {"point": "intermediate 1", "what": "an adduct", "molecules": "Si₄H₁₀O₃F⁻ + H₃O⁺ + 2 H₂O", "free_energy_at_25_C_kJ_per_mol": {"ωB97M-V": 36.7, "PBE0-D3(BJ)": 36.3, "r²SCAN-D4": 27.7, "LC-ωPBE-D3(BJ)": 40.2, "ωB97M-V in C-PCM": 39.0}, "energy_without_thermal_terms_by_ωB97M-V_kJ_per_mol": -34.6, "centre": "Si2", "centre's_charge": 1.59, "centre's_neighbours": [{"atoms": "Si2–Si5", "group": "SiH(Si)(Si), which leaves", "length_ang": 2.353, "bond_order": 0.85, "charge": -0.09}, {"atoms": "Si2–O1", "group": "OH", "length_ang": 1.693, "bond_order": 0.68, "charge": -0.87, "hydrogen_bonds_accepted": 1, "angle_from_the_leaving_atom": 121}, {"atoms": "Si2–O3", "group": "OH", "length_ang": 1.695, "bond_order": 0.68, "charge": -0.87, "hydrogen_bonds_accepted": 1, "angle_from_the_leaving_atom": 121}, {"atoms": "Si2–O4", "group": "OH", "length_ang": 1.797, "bond_order": 0.51, "charge": -0.84, "hydrogen_bonds_accepted": 1, "angle_from_the_leaving_atom": 94}, {"atoms": "Si2–F8", "group": "F", "length_ang": 1.761, "bond_order": 0.45, "charge": -0.66, "hydrogen_bonds_accepted": 0, "angle_from_the_leaving_atom": 88}]}, {"point": "saddle 2", "what": "Between the two ends of its descents, Si2–Si5 breaks.", "unstable_mode_per_cm": "105i", "that_mode_mostly_changes": ["Si2–Si5"], "free_energy_at_25_C_kJ_per_mol": {"ωB97M-V": 60.9, "PBE0-D3(BJ)": 60.7, "r²SCAN-D4": 57.3, "LC-ωPBE-D3(BJ)": 80.3, "ωB97M-V in C-PCM": 72.1}, "energy_without_thermal_terms_by_ωB97M-V_kJ_per_mol": -4.9, "centre": "Si2", "centre's_charge": 1.9, "centre's_neighbours": [{"atoms": "Si2–Si5", "group": "SiH(Si)(Si), which leaves", "length_ang": 3.106, "bond_order": 0.26, "charge": -0.43}, {"atoms": "Si2–O1", "group": "OH", "length_ang": 1.663, "bond_order": 0.69, "charge": -0.86, "hydrogen_bonds_accepted": 1, "angle_from_the_leaving_atom": 82}, {"atoms": "Si2–O3", "group": "OH", "length_ang": 1.652, "bond_order": 0.72, "charge": -0.87, "hydrogen_bonds_accepted": 1, "angle_from_the_leaving_atom": 81}, {"atoms": "Si2–O4", "group": "OH", "length_ang": 1.637, "bond_order": 0.77, "charge": -0.9, "hydrogen_bonds_accepted": 0, "angle_from_the_leaving_atom": 85}, {"atoms": "Si2–F8", "group": "F", "length_ang": 1.63, "bond_order": 0.58, "charge": -0.61, "hydrogen_bonds_accepted": 0, "angle_from_the_leaving_atom": 177}], "other_imaginary_modes_counted_as_real_per_cm": ["16i"]}, {"point": "intermediate 2", "what": "an intermediate with the bond broken and a new group on the centre", "molecules": "SiH₃O₃F + Si₃H₇⁻ + H₃O⁺ + 2 H₂O", "free_energy_at_25_C_kJ_per_mol": {"ωB97M-V": 37.5, "PBE0-D3(BJ)": 37.2, "r²SCAN-D4": 28.0, "LC-ωPBE-D3(BJ)": 56.6, "ωB97M-V in C-PCM": 50.2}, "energy_without_thermal_terms_by_ωB97M-V_kJ_per_mol": -23.9, "centre": "Si2", "centre's_charge": 2.0, "centre's_neighbours": [{"atoms": "Si2–Si5", "group": "SiH(Si)(Si), which leaves", "length_ang": 4.179, "bond_order": 0, "charge": -0.43}, {"atoms": "Si2–O1", "group": "OH", "length_ang": 1.626, "bond_order": 0.75, "charge": -0.89, "hydrogen_bonds_accepted": 1, "angle_from_the_leaving_atom": 49}, {"atoms": "Si2–O3", "group": "OH", "length_ang": 1.626, "bond_order": 0.77, "charge": -0.91, "hydrogen_bonds_accepted": 0, "angle_from_the_leaving_atom": 146}, {"atoms": "Si2–O4", "group": "OH", "length_ang": 1.615, "bond_order": 0.8, "charge": -0.92, "hydrogen_bonds_accepted": 0, "angle_from_the_leaving_atom": 70}, {"atoms": "Si2–F8", "group": "F", "length_ang": 1.609, "bond_order": 0.62, "charge": -0.59, "hydrogen_bonds_accepted": 0, "angle_from_the_leaving_atom": 102}], "imaginary_modes_counted_as_real_per_cm": ["14i"]}, {"point": "saddle 3", "what": "Between the two ends of its descents, H28 moves from O11 to Si5.", "unstable_mode_per_cm": "830i", "that_mode_mostly_changes": ["O11–H28", "Si5–H28"], "free_energy_at_25_C_kJ_per_mol": {"ωB97M-V": 33.9, "PBE0-D3(BJ)": 33.2, "r²SCAN-D4": 20.0, "LC-ωPBE-D3(BJ)": 49.6, "ωB97M-V in C-PCM": 41.4}, "energy_without_thermal_terms_by_ωB97M-V_kJ_per_mol": -17.6, "note": "By ωB97M-V, with the thermal terms, it lies under a neighbouring minimum, and so is no barrier from that side.", "centre": "Si2", "centre's_charge": 2.0, "centre's_neighbours": [{"atoms": "Si2–Si5", "group": "SiH(Si)(Si), which leaves", "length_ang": 4.279, "bond_order": 0, "charge": -0.3}, {"atoms": "Si2–O1", "group": "OH", "length_ang": 1.63, "bond_order": 0.74, "charge": -0.88, "hydrogen_bonds_accepted": 1, "angle_from_the_leaving_atom": 50}, {"atoms": "Si2–O3", "group": "OH", "length_ang": 1.626, "bond_order": 0.77, "charge": -0.91, "hydrogen_bonds_accepted": 0, "angle_from_the_leaving_atom": 141}, {"atoms": "Si2–O4", "group": "OH", "length_ang": 1.613, "bond_order": 0.8, "charge": -0.93, "hydrogen_bonds_accepted": 0, "angle_from_the_leaving_atom": 66}, {"atoms": "Si2–F8", "group": "F", "length_ang": 1.607, "bond_order": 0.62, "charge": -0.59, "hydrogen_bonds_accepted": 0, "angle_from_the_leaving_atom": 108}], "other_changing_bonds": [{"atoms": "Si5–H28", "length_ang": 1.919, "bond_order": 0.45}, {"atoms": "O11–H28", "length_ang": 1.182, "bond_order": 0.45}]}, {"point": "the products' complex", "molecules": "SiH₃O₃F + Si₃H₈ + 3 H₂O", "free_energy_at_25_C_kJ_per_mol": {"ωB97M-V": -105.4, "PBE0-D3(BJ)": -85.0, "r²SCAN-D4": -98.7, "LC-ωPBE-D3(BJ)": -91.4, "ωB97M-V in C-PCM": -102.6}, "energy_without_thermal_terms_by_ωB97M-V_kJ_per_mol": -157.4, "centre": "Si2", "centre's_charge": 2.0, "centre's_neighbours": [{"atoms": "Si2–Si5", "group": "SiH₂(Si)(Si), which leaves", "length_ang": 4.258, "bond_order": 0, "charge": 0.19}, {"atoms": "Si2–O1", "group": "OH", "length_ang": 1.628, "bond_order": 0.76, "charge": -0.91, "hydrogen_bonds_accepted": 0}, {"atoms": "Si2–O3", "group": "OH", "length_ang": 1.622, "bond_order": 0.76, "charge": -0.91, "hydrogen_bonds_accepted": 1}, {"atoms": "Si2–O4", "group": "OH", "length_ang": 1.609, "bond_order": 0.81, "charge": -0.94, "hydrogen_bonds_accepted": 0}, {"atoms": "Si2–F8", "group": "F", "length_ang": 1.614, "bond_order": 0.61, "charge": -0.59, "hydrogen_bonds_accepted": 0}]}], "barrier": {"at_25_C_kJ_per_mol": {"ωB97M-V": 60.9, "PBE0-D3(BJ)": 60.7, "r²SCAN-D4": 57.3, "LC-ωPBE-D3(BJ)": 80.3, "ωB97M-V in C-PCM": 72.1}, "range_over_the_methods_kJ_per_mol": 23.0, "that_range_as_percent_of_ωB97M-V's_barrier": 38, "by_ωB97M-V_it_runs": "from the separate reactants to saddle 2", "its_parts_by_ωB97M-V_kJ_per_mol": {"energy_in_a_vacuum": 13.9, "the_continuum": -18.7, "zero_point_energy": 11.9, "thermal_enthalpy": -2.3, "minus_T_times_entropy": 56.2}, "the_same_rise_by_the_structures'_B3LYP-D4_kJ_per_mol": 82.9, "the_same_rise_in_repeats_kJ_per_mol": {"ωB97M-V/def2-QZVPPD": 59.5, "ωB97M-V by Psi4": 61.6}}, "rates": [{"celsius": 25, "barrier_by_ωB97M-V_kJ_per_mol": 60.9, "log10_of_the_rate_per_second_with_1_mol_per_L_of_etchant": {"ωB97M-V": 2.1, "PBE0-D3(BJ)": 2.2, "r²SCAN-D4": 2.8, "LC-ωPBE-D3(BJ)": -1.3, "ωB97M-V in C-PCM": 0.2}, "log10_of_the_dilute_rate_constant_from_the_separate_reactants_by_ωB97M-V_L_per_mol_s": 2.1}, {"celsius": 80, "barrier_by_ωB97M-V_kJ_per_mol": 71.6, "log10_of_the_rate_per_second_with_1_mol_per_L_of_etchant": {"ωB97M-V": 2.3, "PBE0-D3(BJ)": 2.3, "r²SCAN-D4": 2.8, "LC-ωPBE-D3(BJ)": -0.6, "ωB97M-V in C-PCM": 0.6}}], "net_reaction": {"about": "That bond's reaction with the neutral reagent, between separate molecules in the continuum with no explicit water, each at 1 mol/L but for water, which is pure. Against eight measured equilibria, ωB97M-V's net reactions are 28 kJ/mol (109%) too favourable for the four in which HF replaces a borate's OH, and 6 (47%) off on average for the rest. Against the NBS tables (Wagman et al., J. Phys. Chem. Ref. Data 11, Suppl. 2, 1982), ωB97M-V in SMD hydrates a lone HF 14 kJ/mol (43%) too weakly, and a water 4 kJ/mol (16%) too strongly, which by itself makes the side with HF too high.", "smiles": "F + O[Si](O)(O)[SiH]([SiH3])[SiH3] >> O[Si](O)(O)F + [SiH3][SiH2][SiH3]", "free_energy_at_25_C_kJ_per_mol": {"ωB97M-V": -154.5, "PBE0-D3(BJ)": -133.4, "r²SCAN-D4": -151.4, "LC-ωPBE-D3(BJ)": -138.5, "CCSD(T)": -152.5, "ωB97M-V in C-PCM": -156.1}, "energy_without_thermal_terms_by_ωB97M-V_kJ_per_mol": -140.6}, "other_saddles_or_held_points": {"about": "These are the structures' own B3LYP-D4 energies, with no thermal terms, above the reactants' complex. None is on the paths above.", "list": [{"between": ["the reactants' complex", "an adduct"], "is_a_saddle": true, "energy_kJ_per_mol": 56.3, "changing_bonds_ang": ["O–H 1.59", "Si–F 1.90", "F–H 1.50", "O–H 1.30", "O–H 1.14"]}, {"between": ["intermediate 2", "an adduct"], "is_a_saddle": true, "energy_kJ_per_mol": 86.6, "changing_bonds_ang": ["Si–Si 3.05", "O–H 1.52", "O–H 1.39", "O–H 1.08", "O–H 1.03"]}]}, "starts_in_the_search": 8937, "series": ["Si(OH)₃ bound to a larger piece of Si or SiGe, in which what changes is the group that leaves", "Si(OH)₃–SiH(SiH₃)₂ with each etchant"], "structures_ang": {"the separate cluster": ["O -1.381 2.218 0.882", "Si -0.405 0.954 1.290", "O -1.230 -0.240 2.071", "O 0.688 1.365 2.454", "Si 0.553 0.209 -0.707", "Si 1.963 -1.601 -0.222", "Si -1.166 -0.459 -2.157", "H -1.867 2.693 1.576", "H -1.973 -0.663 1.614", "H 1.328 2.066 2.258", "H 1.340 1.311 -1.327", "H 3.032 -1.197 0.729", "H 2.603 -2.125 -1.457", "H 1.169 -2.695 0.398", "H -2.000 -1.490 -1.484", "H -2.035 0.695 -2.509", "H -0.618 -1.040 -3.411"], "the reactants' complex": ["O -0.621 -2.456 -0.621", "Si -0.877 -0.841 -0.718", "O -2.209 -0.708 -1.666", "O 0.366 -0.061 -1.483", "Si -1.190 0.150 1.384", "Si 0.593 -0.318 2.838", "Si -1.331 2.479 1.131", "F -2.638 1.810 -2.720", "O -0.263 2.266 -2.694", "O 2.751 -0.688 -0.471", "O 1.795 -3.134 0.480", "H 0.215 -2.767 -0.194", "H -2.470 0.173 -2.006", "H 1.288 -0.209 -1.121", "H -2.447 -0.355 2.008", "H 0.331 0.252 4.187", "H 1.849 0.282 2.316", "H 0.804 -1.783 2.986", "H -1.554 3.148 2.441", "H -2.442 2.860 0.220", "H -0.059 2.992 0.559", "H -1.644 2.047 -2.748", "H 0.099 1.438 -2.279", "H 0.113 2.303 -3.588", "H 2.534 -1.558 -0.065", "H 3.010 -0.121 0.272", "H 2.215 -3.928 0.112", "H 1.783 -3.273 1.441"], "saddle 1": ["O 0.963 -1.914 1.333", "Si 1.918 -0.564 1.051", "O 2.444 0.263 2.395", "O 3.335 -1.427 0.700", "Si 1.519 0.636 -0.909", "Si 0.658 2.772 -0.491", "Si 0.053 -0.572 -2.283", "F 0.065 0.487 1.574", "O -3.347 1.149 -0.698", "O -2.232 -0.150 1.284", "O -1.617 -2.602 0.800", "H 1.473 -2.739 1.300", "H 1.757 0.843 2.760", "H 4.124 -0.898 0.516", "H 2.787 0.778 -1.689", "H 0.937 3.695 -1.628", "H -0.816 2.741 -0.304", "H 1.267 3.373 0.726", "H -1.277 -0.732 -1.643", "H -0.149 0.110 -3.591", "H 0.595 -1.931 -2.560", "H -1.222 0.174 1.403", "H -2.820 1.947 -0.872", "H -3.269 0.625 -1.513", "H -2.647 0.340 0.502", "H -2.138 -1.135 1.037", "H -0.655 -2.403 0.929", "H -1.706 -2.864 -0.129"], "intermediate 1": ["O 0.507 -1.266 -0.808", "Si 0.250 0.241 -0.082", "O -0.146 1.543 -1.093", "O -1.483 -0.209 0.068", "Si 0.531 0.532 2.236", "Si 1.492 -1.437 3.071", "Si 1.986 2.305 2.713", "F 1.962 0.612 -0.263", "O -1.935 1.349 -3.146", "O -2.752 -0.810 -1.973", "O -1.082 -2.713 -2.475", "H 1.437 -1.407 -1.041", "H 0.629 2.062 -1.360", "H -2.006 0.425 0.581", "H -0.750 0.748 2.975", "H 0.591 -2.603 2.859", "H 2.769 -1.715 2.361", "H 1.791 -1.359 4.528", "H 3.383 1.944 2.352", "H 1.623 3.529 1.946", "H 1.973 2.665 4.159", "H -1.446 1.223 -3.974", "H -2.522 -0.017 -2.568", "H -1.242 1.486 -2.448", "H -2.203 -1.597 -2.313", "H -2.250 -0.558 -1.053", "H -0.682 -2.724 -3.359", "H -0.427 -2.248 -1.893"], "saddle 2": ["O 0.303 -1.678 -1.286", "Si 0.707 -2.120 0.266", "O -0.158 -1.407 1.479", "O 2.204 -2.708 0.570", "Si 2.100 0.656 0.256", "Si 0.508 2.290 -0.310", "Si 2.447 1.305 2.488", "F -0.106 -3.532 0.264", "O -2.826 -0.885 0.792", "O -2.265 -1.059 -1.683", "O -2.369 1.274 -2.730", "H 0.791 -0.900 -1.604", "H 0.181 -0.583 1.861", "H 2.903 -2.035 0.601", "H 3.339 1.215 -0.403", "H -0.771 2.048 0.426", "H 0.849 3.725 -0.064", "H 0.133 2.237 -1.762", "H 1.254 0.903 3.300", "H 3.606 0.600 3.116", "H 2.652 2.758 2.782", "H -2.579 -0.979 -0.697", "H -1.299 -1.326 -1.629", "H -1.943 -1.092 1.177", "H -3.420 -1.583 1.112", "H -2.303 -0.126 -2.116", "H -2.388 1.248 -3.701", "H -1.551 1.755 -2.505"], "intermediate 2": ["O -1.160 -0.204 1.667", "Si -2.329 -0.079 0.543", "O -3.316 -1.336 0.846", "O -1.797 0.043 -0.977", "Si 1.609 1.318 0.534", "Si 2.257 1.408 -1.726", "Si 0.274 3.255 0.540", "F -3.154 1.284 0.773", "O -0.172 -2.761 2.101", "O -0.128 -1.891 -1.931", "O 1.331 -1.918 0.237", "H -0.264 0.169 1.434", "H -4.122 -1.450 0.319", "H -1.216 -0.662 -1.356", "H 2.852 1.858 1.206", "H 3.318 0.404 -2.052", "H 1.103 1.061 -2.613", "H 2.779 2.709 -2.252", "H -0.323 3.549 1.880", "H 0.955 4.522 0.128", "H -0.889 3.108 -0.387", "H -0.652 -1.910 2.210", "H -0.556 -2.727 -2.181", "H 0.762 -2.327 1.006", "H 0.285 -2.918 2.943", "H 0.374 -1.609 -2.714", "H 0.789 -1.983 -0.618", "H 1.390 -0.912 0.440"], "saddle 3": ["O -1.258 -0.063 1.568", "Si -2.344 -0.076 0.352", "O -3.259 -1.388 0.644", "O -1.694 0.020 -1.121", "Si 1.742 1.193 0.340", "Si 2.104 1.487 -1.964", "Si 0.405 3.075 0.802", "F -3.276 1.228 0.468", "O -0.316 -2.586 2.347", "O -0.032 -1.963 -1.906", "O 1.321 -1.862 0.416", "H -0.337 0.208 1.354", "H -4.040 -1.564 0.097", "H -1.099 -0.703 -1.447", "H 3.059 1.608 0.946", "H 3.056 0.473 -2.510", "H 0.832 1.304 -2.722", "H 2.644 2.817 -2.379", "H 0.060 3.197 2.249", "H 1.030 4.374 0.413", "H -0.893 3.002 0.071", "H -0.804 -1.736 2.341", "H -0.477 -2.789 -2.156", "H 0.729 -2.191 1.168", "H 0.099 -2.639 3.222", "H 0.531 -1.732 -2.664", "H 0.825 -2.008 -0.439", "H 1.391 -0.686 0.508"], "the products' complex": ["O -0.825 1.880 1.849", "Si 0.234 1.927 0.613", "O 1.279 0.686 0.579", "O -0.513 2.065 -0.806", "Si -1.322 -1.726 -0.927", "Si -3.309 -0.496 -0.689", "Si -0.465 -2.284 1.188", "F 1.055 3.278 0.934", "O 2.490 -0.146 2.774", "O 0.782 1.465 -3.032", "O 2.522 -0.196 -1.725", "H -1.453 1.143 1.907", "H 2.111 0.035 -0.860", "H -0.328 -0.945 -1.704", "H -1.608 -2.978 -1.682", "H -3.149 0.536 0.369", "H -3.690 0.180 -1.957", "H -4.418 -1.402 -0.287", "H -0.651 -1.161 2.143", "H -1.201 -3.462 1.721", "H 0.980 -2.626 1.125", "H 1.738 0.390 1.418", "H 2.898 0.575 3.280", "H 1.847 -0.543 3.385", "H -0.031 1.866 -1.663", "H 1.275 2.216 -3.396", "H 2.281 -1.123 -1.876", "H 1.471 0.847 -2.678"]}, "run_times": ["search by a learned potential (OrbMol-v2) plus a model of solvation (28 atoms): 790 s on 32 vCPUs (AMD EPYC).", "convergence of saddles, with the descents to their ends, by B3LYP-D4 in C-PCM water, in PySCF, 5 runs (28 atoms): 514 to 1,303 s each on 8 vCPUs (AMD EPYC, Intel Xeon).", "relaxation of the lowest candidates by B3LYP-D4 in C-PCM water, in PySCF, 5 runs (17 to 28 atoms): 206 to 572 s each on 8 vCPUs (AMD EPYC, Intel Xeon).", "vibrations by B3LYP-D4 in C-PCM water, in PySCF, 7 runs (28 atoms): 479 to 999 s each on 32 vCPUs (AMD EPYC, Intel Xeon).", "def2-TZVPD single points in PySCF, in four functionals in SMD water, and in ωB97M-V also in C-PCM and a vacuum, 13 runs (2 to 28 atoms): 11 to 1,349 s each on 4 vCPUs (AMD EPYC, Intel Xeon).", "search by a learned potential (OrbMol-v2) plus a model of solvation, 3 runs (11 to 17 atoms): 46 to 238 s each on 16 vCPUs (AMD EPYC).", "vibrations by B3LYP-D4 in C-PCM water, in PySCF (17 atoms): 234 s on 16 vCPUs (AMD EPYC).", "relaxation of the lowest candidates by B3LYP-D4 in C-PCM water, in PySCF, 4 runs (2 to 11 atoms): 12 to 117 s each on 4 vCPUs (AMD EPYC).", "vibrations by B3LYP-D4 in C-PCM water, in PySCF, 4 runs (2 to 11 atoms): 7 to 121 s each on 4 vCPUs (AMD EPYC).", "search by a learned potential (OrbMol-v2) plus a model of solvation, 2 runs (2 to 8 atoms): 11 to 142 s each on 4 vCPUs (AMD EPYC).", "ωB97M-V/def2-QZVPPD single point in SMD water, in PySCF, 7 runs (28 atoms): 260 to 444 s each on 16 vCPUs (AMD EPYC, Intel Xeon).", "ωB97M-V/def2-QZVPPD single point in SMD water, in PySCF (17 atoms): 188 s on 8 vCPUs (Intel Xeon).", "ωB97M-V/def2-QZVPPD single point in SMD water, in PySCF (11 atoms): 45 s on 4 vCPUs (Intel Xeon)."]}